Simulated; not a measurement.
{"formula": "LiScTeS4", "space_group": "Imma", "property": "effective masses", "method": {"name": "r²SCAN without spin–orbit coupling or phonons, as the bare bands' conductivity masses, averaged over each edge's carriers at 300 K", "program": "The DFT code and BoltzTraP2 26.3.1", "known_error": "In our tests against HSE06 with spin–orbit coupling, r²SCAN's mean masses were 8% off for the electrons of 12 semiconductors and 13% off for the holes of nine, which were mostly too light."}, "notes": ["A carrier's mass is the harmonic mean over directions.", "The distance to the next band is the least at one k-point, among the states within 0.1 eV of the edge.", "Spin–orbit coupling on its heavy atoms can change the masses markedly.", "Coordinates of k are in the reciprocal axes of the conventional cell."], "caution": "The crystal's structure or ground state is in some doubt; see the notes after the results.", "structure": {"cell": {"a": 7.499, "b": 7.677, "c": 10.908}, "sites": [["Li", "4e", 0, 0.25, 0.6415], ["Sc", "4c", 0.25, 0.25, 0.25], ["Te", "4a", 0, 0, 0], ["S", "8h", 0, 0.0191, 0.2418], ["S", "8i", 0.2477, 0.25, 0.011]], "relaxed_in": "r²SCAN", "starting_structure": "a calculated one from the Alexandria database"}, "values": {"electron_mass_mₑ": 0.34, "electron_masses_by_direction_mₑ": {"along b": 0.18, "along c": 0.57, "along a": 0.62}, "electron_density_of_states_mass_mₑ": 0.6, "effective_density_of_conduction_states_at_300_K_per_cm3": 1.2e+19, "conduction_bottom_at": "zone-boundary point k = (0.5, 0, 0.5)", "distance_to_the_next_conduction_band_eV": 0.82, "hole_mass_mₑ": 0.46, "hole_masses_by_direction_mₑ": {"along c": 0.25, "along a": 0.68, "along b": 1.0}, "hole_density_of_states_mass_mₑ": 0.51, "effective_density_of_valence_states_at_300_K_per_cm3": 9.1e+18, "valence_top_at": "zone-boundary point k = (0, 0, 1)", "distance_to_the_next_valence_band_eV": 0.3}, "ground_state": {"method": "r²SCAN", "program": "dft", "energy_above_hull_meV_per_atom": 42, "magnetic_order": "none"}, "notes_on_the_results": {"notes": ["The remaining notes are on the crystal's structure and ground state.", "Without spin–orbit coupling, a narrow gap in r²SCAN of a compound of Sb, Te, Hg or Tl can be too wide as well as too narrow."]}, "run_times": {"this_property": ["r²SCAN single point with band energies (14 atoms, 3×3×3 k-mesh, bands at 38 k-points): 18 s on 4 vCPUs (Intel Xeon).", "r²SCAN single point with band energies, 5 runs (14 atoms, 3×3×3 k-mesh): from 5 s (bands at 260 k-points) to 24 s (bands at 320 k-points) on 16 vCPUs, summing to 70 s.", "BoltzTraP2, band interpolation and Boltzmann transport (14 atoms, 3 bands, 728 irreducible k-points): 20 s on 4 vCPUs (AMD EPYC).", "Together these used 21 vCPU-minutes."]}}